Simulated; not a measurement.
{"series": "surface segregation, as the strain changes (dopant: Sb; its sublattice: anion sites; crystal: GaAs; face: (110); cover: none)", "what_changes": "the strain", "about": "These values are gathered from the members' own records, and the series may have further members that aren't given here. A pair of members is compared in the methods that have both. The methods disagree on it if two put it in opposite orders, each by more than any stated margin, and it's otherwise too close to tell if one is within that margin. Signs are counted likewise. A percentage is null where the mean size is within the margin. Agreement between methods doesn't show that they're right.", "quantities": [{"quantity": "the segregation energy from a deep layer to the lowest site in the outermost layer of the atoms that it replaces, with any cover left in place, in eV", "methods_and_checks": ["Plane-wave PAW DFT on slabs in the DFT code, with no zero-point terms. The structures were relaxed with r²SCAN+rVV10, and any other method is a single point on those. This sort of step missed our check against measurements. Against 6 measured segregation enthalpies on Si(001) and Ge(001), r²SCAN+rVV10 was off by 0.29 eV on average (53% of their mean size), and too low in 4. On the same structures the error was 0.30 eV (53%) in HSE06-D3(BJ), 0.26 eV (47%) in rev-vdW-DF2, 0.28 eV (51%) in RPBE. Of 9 differences over 0.3 eV between those cases, r²SCAN+rVV10 had the right sign in 8, and was off by 0.39 eV (72%) on average. The references are all one laboratory's, from growth that may not have reached equilibrium, and no compound was checked. RPBE has no dispersion term, so can put a state that dispersion binds, as it does a large adsorbed molecule, far too high. The methods' agreement is therefore also counted without it. "], "members": [{"member": "strained by −3.0% in its plane", "r²SCAN+rVV10": -0.5, "HSE06-D3(BJ)": -0.43, "rev-vdW-DF2": -0.49, "RPBE": -0.5, "ωB97M-V": -0.46}, {"member": "none", "r²SCAN+rVV10": -0.39, "HSE06-D3(BJ)": -0.32, "rev-vdW-DF2": -0.39, "RPBE": -0.41, "ωB97M-V": -0.34}, {"member": "strained by +3.0% in its plane", "r²SCAN+rVV10": -0.28, "HSE06-D3(BJ)": -0.21, "rev-vdW-DF2": -0.3, "RPBE": -0.32, "ωB97M-V": -0.24}], "agreement": {"margin": 0.03, "all methods but RPBE": {"on_each_member's_sign": {"agree": 3, "disagree": 0}, "on_each_pair's_order": {"agree": 3, "disagree": 0}}, "all methods": {"on_each_member's_sign": {"agree": 3, "disagree": 0}, "on_each_pair's_order": {"agree": 3, "disagree": 0}}, "HSE06-D3(BJ) against r²SCAN+rVV10": {"on_each_member's_sign": {"agree": 3, "disagree": 0}, "on_each_pair's_order": {"agree": 3, "disagree": 0}, "mean_difference": 0.07, "mean_absolute_difference_as_percent_of_the_mean_size": 17.9, "mean_absolute_difference_in_changes_between_members_as_percent_of_their_mean_size": 0.0}, "rev-vdW-DF2 against r²SCAN+rVV10": {"on_each_member's_sign": {"agree": 3, "disagree": 0}, "on_each_pair's_order": {"agree": 3, "disagree": 0}, "mean_difference": -0.00333, "mean_absolute_difference_as_percent_of_the_mean_size": 2.6, "mean_absolute_difference_in_changes_between_members_as_percent_of_their_mean_size": 13.6}, "ωB97M-V against r²SCAN+rVV10": {"on_each_member's_sign": {"agree": 3, "disagree": 0}, "on_each_pair's_order": {"agree": 3, "disagree": 0}, "mean_difference": 0.0433, "mean_absolute_difference_as_percent_of_the_mean_size": 11.1, "mean_absolute_difference_in_changes_between_members_as_percent_of_their_mean_size": 4.5}, "RPBE against r²SCAN+rVV10": {"on_each_member's_sign": {"agree": 3, "disagree": 0}, "on_each_pair's_order": {"agree": 3, "disagree": 0}, "mean_difference": -0.02, "mean_absolute_difference_as_percent_of_the_mean_size": 5.1, "mean_absolute_difference_in_changes_between_members_as_percent_of_their_mean_size": 18.2}}}, {"quantity": "the segregation energy from a deep layer to the lowest site in the second outermost layer of the atoms that it replaces, with any cover left in place, in eV", "methods_and_checks": ["Plane-wave PAW DFT on slabs in the DFT code, with no zero-point terms. The structures were relaxed with r²SCAN+rVV10, and any other method is a single point on those. This sort of step missed our check against measurements. Against 6 measured segregation enthalpies on Si(001) and Ge(001), r²SCAN+rVV10 was off by 0.29 eV on average (53% of their mean size), and too low in 4. On the same structures the error was 0.30 eV (53%) in HSE06-D3(BJ), 0.26 eV (47%) in rev-vdW-DF2, 0.28 eV (51%) in RPBE. Of 9 differences over 0.3 eV between those cases, r²SCAN+rVV10 had the right sign in 8, and was off by 0.39 eV (72%) on average. The references are all one laboratory's, from growth that may not have reached equilibrium, and no compound was checked. RPBE has no dispersion term, so can put a state that dispersion binds, as it does a large adsorbed molecule, far too high. The methods' agreement is therefore also counted without it. "], "members": [{"member": "strained by −3.0% in its plane", "r²SCAN+rVV10": -0.1, "HSE06-D3(BJ)": -0.08, "rev-vdW-DF2": -0.11, "RPBE": -0.1, "ωB97M-V": -0.08}, {"member": "none", "r²SCAN+rVV10": -0.06, "HSE06-D3(BJ)": -0.04, "rev-vdW-DF2": -0.08, "RPBE": -0.08, "ωB97M-V": -0.04}, {"member": "strained by +3.0% in its plane", "r²SCAN+rVV10": -0.03, "HSE06-D3(BJ)": -0.01, "rev-vdW-DF2": -0.05, "RPBE": -0.05, "ωB97M-V": -0.01}], "agreement": {"margin": 0.03, "all methods but RPBE": {"on_each_member's_sign": {"agree": 2, "disagree": 0, "too_close_to_tell": 1}, "on_each_pair's_order": {"agree": 1, "disagree": 0, "too_close_to_tell": 2}}, "all methods": {"on_each_member's_sign": {"agree": 2, "disagree": 0, "too_close_to_tell": 1}, "on_each_pair's_order": {"agree": 1, "disagree": 0, "too_close_to_tell": 2}}, "HSE06-D3(BJ) against r²SCAN+rVV10": {"on_each_member's_sign": {"agree": 2, "disagree": 0, "too_close_to_tell": 1}, "on_each_pair's_order": {"agree": 2, "disagree": 0, "too_close_to_tell": 1}, "mean_difference": 0.02, "mean_absolute_difference_as_percent_of_the_mean_size": 31.6, "mean_absolute_difference_in_changes_between_members_as_percent_of_their_mean_size": 0.0}, "rev-vdW-DF2 against r²SCAN+rVV10": {"on_each_member's_sign": {"agree": 2, "disagree": 0, "too_close_to_tell": 1}, "on_each_pair's_order": {"agree": 1, "disagree": 0, "too_close_to_tell": 2}, "mean_difference": -0.0167, "mean_absolute_difference_as_percent_of_the_mean_size": 26.3, "mean_absolute_difference_in_changes_between_members_as_percent_of_their_mean_size": 14.3}, "ωB97M-V against r²SCAN+rVV10": {"on_each_member's_sign": {"agree": 2, "disagree": 0, "too_close_to_tell": 1}, "on_each_pair's_order": {"agree": 2, "disagree": 0, "too_close_to_tell": 1}, "mean_difference": 0.02, "mean_absolute_difference_as_percent_of_the_mean_size": 31.6, "mean_absolute_difference_in_changes_between_members_as_percent_of_their_mean_size": 0.0}, "RPBE against r²SCAN+rVV10": {"on_each_member's_sign": {"agree": 2, "disagree": 0, "too_close_to_tell": 1}, "on_each_pair's_order": {"agree": 1, "disagree": 0, "too_close_to_tell": 2}, "mean_difference": -0.0133, "mean_absolute_difference_as_percent_of_the_mean_size": 21.1, "mean_absolute_difference_in_changes_between_members_as_percent_of_their_mean_size": 28.6}}}]}